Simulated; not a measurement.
{"subject": "A step of wet etching: the Si–N bond of Si(NH₂)F₂–N(SiH₃)₂, attacked in water by two HF, with 3 further water molecules", "context": "The cluster is a free molecule that stands for one site of silicon nitride, with no lattice to hold it. The etchant is met in concentrated HF. Clusters and etchants are crossed systematically, so this needn't be a workable etch, and one step's rate isn't a film's etch rate.", "cluster_smiles": "N[Si:1](F)(F)[N:2]([SiH3])[SiH3]", "etchant_smiles": "[FH:3].F", "numbered_atoms": "1 is the centre, 2 leaves it, and 3 or an atom like it attacks. Protons on N, O, S and halogens are free to move, so the names are of the starting forms.", "total_charge": 0, "method": {"search": "A learned potential (OrbMol-v2), with a correction for the solvent that we fitted to DFT, searched at random for the complexes, intermediates and saddles, with protons passing directly or by way of the other molecules. It kept only paths on which the named etchant breaks the named bond, though a water may bind the centre too, and which leave the cluster's other bonds whole. So an attack by another of the molecules, on another bond or on a capping group may be faster. Most of that search ran on a quicker network that we taught to copy the potential, which then refined the lowest. All structures are closed shells, so no path by way of radicals, or of the solid's own electrons and holes, was searched.", "structures_and_vibrations": "B3LYP-D4 in PySCF, in a C-PCM continuum of water with SMD's radii (but at least 2 Å for metals), then converged the lowest candidates, followed each saddle downhill to both its ends by relaxations in short steps, and gave the vibrations, by differences of its forces. Its basis is def2-SVP on H to F, and def2-TZVP on heavier atoms without the main groups' f functions, with diffuse functions on N, chalcogens and halogens. Every structure, vibration and energy here is from DFT or beyond. ", "energies": "Final energies are single points by PySCF, in the def2-TZVPD basis with density fitting, in SMD's continuum of water at 25 °C, with SMD18's radii for Br and I and at least 2 Å for each metal. Elements past Kr have def2's scalar-relativistic core potentials, and there is no other relativity, no spin–orbit coupling and no counterpoise correction. The second continuum is C-PCM, with 1.2 times the van der Waals radii (1.32 Å for H, and at least 2.4 Å for metals) and no surface tensions. The values in a vacuum are on the same structures. There most ions with two or more negative charges don't bind their last electrons, which only the basis holds in. CCSD(T) is a composite estimate of its basis limit in a vacuum, with ωB97M-V's solvation energy added: Hartree–Fock in quadruple zeta, MP2's correlation extrapolated from triple and quadruple zeta (both by PySCF), and Psi4's DLPNO-CCSD(T) less its local MP2 in triple zeta, with its normal cut-offs, but for a tight one on pairs and looser ones on triples. The bases are jun-cc-pV(n+d)Z for H, B to F and Al to Cl, cc-pwCVnZ for the d block, and aug-cc-pwCVnZ less its highest diffuse shell for the heavier p block, with core potentials from Cu on. The d block's outer cores and the heavier p block's d shells are correlated, and other cores are frozen. On 14 small reactions of ours, the local approximation was 0.014 eV (0.6% of their mean size) from canonical CCSD(T) on average, and at most 0.04 eV (3%), and bound every complex a little too weakly.", "charges_and_bond_orders": "Charges, Wiberg's bond orders (both in intrinsic atomic orbitals) and frontier levels are ωB97M-V's in SMD. Atoms are numbered by their lines in that point's own structure, and angles are in degrees.", "free_energies": "A free energy adds to each method's energy the zero-point and thermal terms of a rigid rotor and harmonic oscillator, with Grimme's free-rotor entropy for soft modes, at 1 mol/L. Each state is the lowest arrangement that was found for it, with no symmetry number or entropy of conformers, so values are for one bond. Changes of conformer and of hydrogen bonds, the moves of protons away from an intermediate's centre or within the reactants' and products' complexes, and a metal's uptake of water are all taken to be fast.", "barriers_and_rates": "The barrier is the largest rise in free energy along the path, from the separate reactants, their complex, or any intermediate that is reached before that rise's top. B3LYP-D4, with estimated thermal terms, judges which minima off the path are so reached. But where such a minimum seemed deep enough to raise the barrier, and its way in lay within about 30 kJ/mol of that top, ωB97M-V at 25 °C settles it for all methods. Every method's barrier is along the path that is lowest by ωB97M-V, which needn't be its own lowest. Rates are Eyring's, with no tunnelling or recrossing. The continuum is that of pure water at 25 °C at every temperature, which is a rough stand-in for a hot or concentrated bath, and its own entropy is counted in the energy. Bringing molecules together costs a gas's entropy here, so a barrier from the separate reactants probably grows too fast with temperature, by roughly 15 kJ/mol in 100 K, and these rates give no reliable activation energy."}, "known_errors": "These calculations missed their check against measurements, in every method. On 31 measured rates of molecules in water, ωB97M-V's barriers are 13 kJ/mol (17%) off on average, which is over a hundredfold in rate. It orders 49 of 53 clearly different pairs of molecules' rates rightly, but its differences are about as far off as the measured ones are large. Against 19 etch rates of Si, Ge and their compounds, each taken as one site's barrier, it's 27 kJ/mol (30%) off, and orders only 16 of 21 clear pairs rightly, so it doesn't predict selectivities. Its 22 activation energies are 30 kJ/mol (51%) too low on average. No molecule tested an oxidation, fluoride's attack on Si, or any bond of Si or Ge but Si–O, and nothing tested HfO₂, ZrO₂, a low-k film or any III–V compound but AlN. For Si–N bonds, ωB97M-V's barriers are 38 kJ/mol (40%) too low on average against six etch rates of silicon nitride, and they wrongly make it faster than silica in dilute HF. In our own tests, three new searches in place of the one, with an earlier and less thorough way of following them up, moved 102 barriers by 4 kJ/mol (6%) on average, 13 of them by over 10, and by at most 26. Converging and vibrating the structures again in a triple-zeta basis on every atom moved 21 smaller cases' barriers by 1.2 kJ/mol (1.4%) on average, and by at most 4. The forces leave out the grid's response. Adding it, on a finer grid, moved 34 structures' free energies by 0.3 kJ/mol on average (0.4% of a typical barrier), and by at most 3.", "separate_reactants": {"about": "The zero of every level is the cluster alone at 1 mol/L, and the etchant together with its waters at 1 mol/L, each in the continuum. That leaves out the coming together of HF and HF from a dilute bath, whose free energy is +4 kJ/mol by ωB97M-V at 1 mol/L, from three waters round each.", "cluster": {"centre": "Si2", "centre's_charge": 1.95, "centre's_neighbours": [{"atoms": "Si2–N5", "group": "N(Si)(Si), which leaves", "length_ang": 1.698, "bond_order": 0.79, "charge": -1.35, "hydrogen_bonds_accepted": 0}, {"atoms": "Si2–N1", "group": "NH₂", "length_ang": 1.677, "bond_order": 0.87, "charge": -1.05, "hydrogen_bonds_accepted": 0, "angle_from_the_leaving_atom": 112}, {"atoms": "Si2–F3", "group": "F", "length_ang": 1.615, "bond_order": 0.62, "charge": -0.58, "hydrogen_bonds_accepted": 0, "angle_from_the_leaving_atom": 108}, {"atoms": "Si2–F4", "group": "F", "length_ang": 1.611, "bond_order": 0.63, "charge": -0.58, "hydrogen_bonds_accepted": 0, "angle_from_the_leaving_atom": 113}], "highest_filled_eV": -10.214, "lowest_empty_eV": 0.811}, "etchant_with_its_waters": {"molecules": "2 HF + 3 H₂O", "highest_filled_eV": -11.835}}, "mechanism": "associative: the centre takes a new group, and the bond breaks afterwards", "lowest_path_found": [{"point": "the reactants' complex", "molecules": "Si₃H₉N₂F₂⁺ + HF₂⁻ + 3 H₂O", "free_energy_at_25_C_kJ_per_mol": {"ωB97M-V": 37.6, "PBE0-D3(BJ)": 31.9, "r²SCAN-D4": 31.3, "LC-ωPBE-D3(BJ)": 36.0, "ωB97M-V in C-PCM": 40.3}, "energy_without_thermal_terms_by_ωB97M-V_kJ_per_mol": -20.8, "centre": "Si2", "centre's_charge": 2.01, "centre's_neighbours": [{"atoms": "Si2–N5", "group": "N(Si)(Si), which leaves", "length_ang": 1.675, "bond_order": 0.85, "charge": -1.35, "hydrogen_bonds_accepted": 0}, {"atoms": "Si2–N1", "group": "NH₃", "length_ang": 1.762, "bond_order": 0.64, "charge": -0.85, "hydrogen_bonds_accepted": 0, "angle_from_the_leaving_atom": 114}, {"atoms": "Si2–F3", "group": "F", "length_ang": 1.591, "bond_order": 0.67, "charge": -0.56, "hydrogen_bonds_accepted": 0, "angle_from_the_leaving_atom": 114}, {"atoms": "Si2–F4", "group": "F", "length_ang": 1.593, "bond_order": 0.66, "charge": -0.56, "hydrogen_bonds_accepted": 0, "angle_from_the_leaving_atom": 111}]}, {"point": "held point 1", "what": "No lower saddle was found for this part, in which Si2–F9 forms. In its place this is the structure relaxed with Si2–F9 held apart, from which DFT falls to the bonded side when it's let go.", "force_left_on_that_bond_eV_per_ang": 0.1, "free_energy_at_25_C_kJ_per_mol": {"ωB97M-V": 39.3, "PBE0-D3(BJ)": 38.3, "r²SCAN-D4": 32.9, "LC-ωPBE-D3(BJ)": 39.7, "ωB97M-V in C-PCM": 42.7}, "energy_without_thermal_terms_by_ωB97M-V_kJ_per_mol": -20.8, "centre": "Si2", "centre's_charge": 2.0, "centre's_neighbours": [{"atoms": "Si2–N5", "group": "N(Si)(Si), which leaves", "length_ang": 1.672, "bond_order": 0.86, "charge": -1.34, "hydrogen_bonds_accepted": 0}, {"atoms": "Si2–N1", "group": "NH₃", "length_ang": 1.784, "bond_order": 0.62, "charge": -0.84, "hydrogen_bonds_accepted": 0, "angle_from_the_leaving_atom": 115}, {"atoms": "Si2–F3", "group": "F", "length_ang": 1.587, "bond_order": 0.68, "charge": -0.55, "hydrogen_bonds_accepted": 0, "angle_from_the_leaving_atom": 114}, {"atoms": "Si2–F4", "group": "F", "length_ang": 1.598, "bond_order": 0.65, "charge": -0.56, "hydrogen_bonds_accepted": 0, "angle_from_the_leaving_atom": 112}, {"atoms": "Si2–F9", "group": "F", "length_ang": 3.277, "bond_order": 0, "charge": -0.61, "hydrogen_bonds_accepted": 2, "angle_from_the_leaving_atom": 75}]}, {"point": "intermediate 1", "what": "an adduct", "molecules": "Si₃H₉N₂F₃ + HF + 3 H₂O", "free_energy_at_25_C_kJ_per_mol": {"ωB97M-V": -32.5, "PBE0-D3(BJ)": -28.2, "r²SCAN-D4": -36.8, "LC-ωPBE-D3(BJ)": -29.6, "ωB97M-V in C-PCM": -26.1}, "energy_without_thermal_terms_by_ωB97M-V_kJ_per_mol": -102.9, "centre": "Si2", "centre's_charge": 1.95, "centre's_neighbours": [{"atoms": "Si2–N5", "group": "N(Si)(Si), which leaves", "length_ang": 1.721, "bond_order": 0.78, "charge": -1.32, "hydrogen_bonds_accepted": 0}, {"atoms": "Si2–N1", "group": "NH₃", "length_ang": 1.856, "bond_order": 0.54, "charge": -0.79, "hydrogen_bonds_accepted": 0, "angle_from_the_leaving_atom": 121}, {"atoms": "Si2–F3", "group": "F", "length_ang": 1.711, "bond_order": 0.48, "charge": -0.6, "hydrogen_bonds_accepted": 1, "angle_from_the_leaving_atom": 93}, {"atoms": "Si2–F4", "group": "F", "length_ang": 1.688, "bond_order": 0.51, "charge": -0.62, "hydrogen_bonds_accepted": 0, "angle_from_the_leaving_atom": 94}, {"atoms": "Si2–F9", "group": "F", "length_ang": 1.643, "bond_order": 0.6, "charge": -0.57, "hydrogen_bonds_accepted": 1, "angle_from_the_leaving_atom": 123}]}, {"point": "saddle 1", "what": "Between the two ends of its descents, Si2–F8 forms and H22 moves from F8 to O11.", "unstable_mode_per_cm": "50i", "that_mode_mostly_changes": ["Si2–F8"], "free_energy_at_25_C_kJ_per_mol": {"ωB97M-V": -26.9, "PBE0-D3(BJ)": -15.6, "r²SCAN-D4": -30.0, "LC-ωPBE-D3(BJ)": -19.9, "ωB97M-V in C-PCM": -19.9}, "energy_without_thermal_terms_by_ωB97M-V_kJ_per_mol": -97.2, "centre": "Si2", "centre's_charge": 1.94, "centre's_neighbours": [{"atoms": "Si2–N5", "group": "N(Si)(Si), which leaves", "length_ang": 1.732, "bond_order": 0.71, "charge": -1.34, "hydrogen_bonds_accepted": 0}, {"atoms": "Si2–N1", "group": "NH₃", "length_ang": 1.901, "bond_order": 0.49, "charge": -0.77, "hydrogen_bonds_accepted": 0, "angle_from_the_leaving_atom": 104}, {"atoms": "Si2–F3", "group": "F", "length_ang": 1.685, "bond_order": 0.52, "charge": -0.59, "hydrogen_bonds_accepted": 1, "angle_from_the_leaving_atom": 100}, {"atoms": "Si2–F4", "group": "F", "length_ang": 1.664, "bond_order": 0.55, "charge": -0.61, "hydrogen_bonds_accepted": 0, "angle_from_the_leaving_atom": 101}, {"atoms": "Si2–F8", "group": "FH", "length_ang": 2.693, "bond_order": 0.08, "charge": -0.58, "hydrogen_bonds_accepted": 0, "angle_from_the_leaving_atom": 174}, {"atoms": "Si2–F9", "group": "F", "length_ang": 1.663, "bond_order": 0.57, "charge": -0.58, "hydrogen_bonds_accepted": 1, "angle_from_the_leaving_atom": 108}], "other_changing_bonds": [{"atoms": "F8–H22", "length_ang": 1.061, "bond_order": 0.49}, {"atoms": "O11–H22", "length_ang": 1.317, "bond_order": 0.33}], "other_imaginary_modes_counted_as_real_per_cm": ["8i"]}, {"point": "intermediate 2", "what": "an adduct", "molecules": "Si₃H₉N₂F₄⁻ + H₃O⁺ + 2 H₂O", "free_energy_at_25_C_kJ_per_mol": {"ωB97M-V": -57.4, "PBE0-D3(BJ)": -43.9, "r²SCAN-D4": -62.6, "LC-ωPBE-D3(BJ)": -48.9, "ωB97M-V in C-PCM": -42.5}, "energy_without_thermal_terms_by_ωB97M-V_kJ_per_mol": -143.7, "centre": "Si2", "centre's_charge": 1.91, "centre's_neighbours": [{"atoms": "Si2–N5", "group": "N(Si)(Si), which leaves", "length_ang": 1.813, "bond_order": 0.61, "charge": -1.33, "hydrogen_bonds_accepted": 0}, {"atoms": "Si2–N1", "group": "NH₃", "length_ang": 1.955, "bond_order": 0.44, "charge": -0.76, "hydrogen_bonds_accepted": 0, "angle_from_the_leaving_atom": 91}, {"atoms": "Si2–F3", "group": "F", "length_ang": 1.723, "bond_order": 0.47, "charge": -0.6, "hydrogen_bonds_accepted": 1, "angle_from_the_leaving_atom": 91}, {"atoms": "Si2–F4", "group": "F", "length_ang": 1.693, "bond_order": 0.5, "charge": -0.63, "hydrogen_bonds_accepted": 0, "angle_from_the_leaving_atom": 93}, {"atoms": "Si2–F8", "group": "F", "length_ang": 1.758, "bond_order": 0.46, "charge": -0.59, "hydrogen_bonds_accepted": 1, "angle_from_the_leaving_atom": 176}, {"atoms": "Si2–F9", "group": "F", "length_ang": 1.71, "bond_order": 0.5, "charge": -0.6, "hydrogen_bonds_accepted": 1, "angle_from_the_leaving_atom": 95}]}, {"point": "saddle 2", "what": "Between the two ends of its descents, H24 moves from O10 to N5 and H26 moves from O11 to O10.", "unstable_mode_per_cm": "498i", "that_mode_mostly_changes": ["N5–H24", "O10–H24"], "free_energy_at_25_C_kJ_per_mol": {"ωB97M-V": -46.9, "PBE0-D3(BJ)": -38.0, "r²SCAN-D4": -56.3, "LC-ωPBE-D3(BJ)": -44.5, "ωB97M-V in C-PCM": -34.9}, "energy_without_thermal_terms_by_ωB97M-V_kJ_per_mol": -127.3, "centre": "Si2", "centre's_charge": 1.92, "centre's_neighbours": [{"atoms": "Si2–N5", "group": "N(Si)(Si), which leaves", "length_ang": 1.91, "bond_order": 0.52, "charge": -1.26, "hydrogen_bonds_accepted": 1}, {"atoms": "Si2–N1", "group": "NH₃", "length_ang": 1.963, "bond_order": 0.44, "charge": -0.76, "hydrogen_bonds_accepted": 0, "angle_from_the_leaving_atom": 92}, {"atoms": "Si2–F3", "group": "F", "length_ang": 1.694, "bond_order": 0.5, "charge": -0.62, "hydrogen_bonds_accepted": 0, "angle_from_the_leaving_atom": 90}, {"atoms": "Si2–F4", "group": "F", "length_ang": 1.696, "bond_order": 0.52, "charge": -0.64, "hydrogen_bonds_accepted": 0, "angle_from_the_leaving_atom": 177}, {"atoms": "Si2–F8", "group": "F", "length_ang": 1.718, "bond_order": 0.47, "charge": -0.6, "hydrogen_bonds_accepted": 1, "angle_from_the_leaving_atom": 88}, {"atoms": "Si2–F9", "group": "F", "length_ang": 1.687, "bond_order": 0.53, "charge": -0.63, "hydrogen_bonds_accepted": 0, "angle_from_the_leaving_atom": 92}], "other_changing_bonds": [{"atoms": "N5–H24", "length_ang": 1.445, "bond_order": 0.3}, {"atoms": "O10–H24", "length_ang": 1.128, "bond_order": 0.52}, {"atoms": "O10–H26", "length_ang": 1.042, "bond_order": 0.62}, {"atoms": "O11–H26", "length_ang": 1.495, "bond_order": 0.21}]}, {"point": "intermediate 3", "what": "an adduct", "molecules": "Si₃H₁₀N₂F₄ + 3 H₂O", "free_energy_at_25_C_kJ_per_mol": {"ωB97M-V": -101.4, "PBE0-D3(BJ)": -81.8, "r²SCAN-D4": -97.6, "LC-ωPBE-D3(BJ)": -94.2, "ωB97M-V in C-PCM": -91.5}, "energy_without_thermal_terms_by_ωB97M-V_kJ_per_mol": -182.7, "centre": "Si2", "centre's_charge": 1.94, "centre's_neighbours": [{"atoms": "Si2–N5", "group": "NH(Si)(Si), which leaves", "length_ang": 1.945, "bond_order": 0.47, "charge": -1.08, "hydrogen_bonds_accepted": 0}, {"atoms": "Si2–N1", "group": "NH₃", "length_ang": 1.917, "bond_order": 0.48, "charge": -0.76, "hydrogen_bonds_accepted": 0, "angle_from_the_leaving_atom": 179}, {"atoms": "Si2–F3", "group": "F", "length_ang": 1.688, "bond_order": 0.51, "charge": -0.62, "hydrogen_bonds_accepted": 0, "angle_from_the_leaving_atom": 90}, {"atoms": "Si2–F4", "group": "F", "length_ang": 1.687, "bond_order": 0.51, "charge": -0.62, "hydrogen_bonds_accepted": 0, "angle_from_the_leaving_atom": 90}, {"atoms": "Si2–F8", "group": "F", "length_ang": 1.694, "bond_order": 0.5, "charge": -0.61, "hydrogen_bonds_accepted": 1, "angle_from_the_leaving_atom": 91}, {"atoms": "Si2–F9", "group": "F", "length_ang": 1.7, "bond_order": 0.5, "charge": -0.61, "hydrogen_bonds_accepted": 1, "angle_from_the_leaving_atom": 90}], "imaginary_modes_counted_as_real_per_cm": ["12i"]}, {"point": "saddle 3", "what": "Between the two ends of its descents, Si2–N5 breaks.", "unstable_mode_per_cm": "53i", "that_mode_mostly_changes": ["Si2–N5"], "free_energy_at_25_C_kJ_per_mol": {"ωB97M-V": -74.1, "PBE0-D3(BJ)": -60.8, "r²SCAN-D4": -74.8, "LC-ωPBE-D3(BJ)": -63.1, "ωB97M-V in C-PCM": -70.1}, "energy_without_thermal_terms_by_ωB97M-V_kJ_per_mol": -143.6, "centre": "Si2", "centre's_charge": 2.05, "centre's_neighbours": [{"atoms": "Si2–N5", "group": "NH(Si)(Si), which leaves", "length_ang": 3.225, "bond_order": 0.04, "charge": -1.19, "hydrogen_bonds_accepted": 0}, {"atoms": "Si2–N1", "group": "NH₃", "length_ang": 1.901, "bond_order": 0.49, "charge": -0.79, "hydrogen_bonds_accepted": 0, "angle_from_the_leaving_atom": 88}, {"atoms": "Si2–F3", "group": "F", "length_ang": 1.619, "bond_order": 0.61, "charge": -0.6, "hydrogen_bonds_accepted": 0, "angle_from_the_leaving_atom": 180}, {"atoms": "Si2–F4", "group": "F", "length_ang": 1.646, "bond_order": 0.57, "charge": -0.58, "hydrogen_bonds_accepted": 1, "angle_from_the_leaving_atom": 71}, {"atoms": "Si2–F8", "group": "F", "length_ang": 1.651, "bond_order": 0.59, "charge": -0.61, "hydrogen_bonds_accepted": 0, "angle_from_the_leaving_atom": 84}, {"atoms": "Si2–F9", "group": "F", "length_ang": 1.633, "bond_order": 0.59, "charge": -0.59, "hydrogen_bonds_accepted": 0, "angle_from_the_leaving_atom": 71}]}, {"point": "the products' complex", "molecules": "SiH₅NOF₄ + Si₂H₇N + 2 H₂O", "free_energy_at_25_C_kJ_per_mol": {"ωB97M-V": -114.8, "PBE0-D3(BJ)": -99.7, "r²SCAN-D4": -119.4, "LC-ωPBE-D3(BJ)": -107.4, "ωB97M-V in C-PCM": -110.7}, "energy_without_thermal_terms_by_ωB97M-V_kJ_per_mol": -196.2, "centre": "Si2", "centre's_charge": 1.98, "centre's_neighbours": [{"atoms": "Si2–N5", "group": "NH(Si)(Si), which leaves", "length_ang": 3.945, "bond_order": 0, "charge": -1.16, "hydrogen_bonds_accepted": 1}, {"atoms": "Si2–N1", "group": "NH₃", "length_ang": 1.936, "bond_order": 0.45, "charge": -0.77, "hydrogen_bonds_accepted": 0}, {"atoms": "Si2–F3", "group": "F", "length_ang": 1.68, "bond_order": 0.52, "charge": -0.64, "hydrogen_bonds_accepted": 0}, {"atoms": "Si2–F4", "group": "F", "length_ang": 1.696, "bond_order": 0.52, "charge": -0.6, "hydrogen_bonds_accepted": 1}, {"atoms": "Si2–F8", "group": "F", "length_ang": 1.681, "bond_order": 0.52, "charge": -0.63, "hydrogen_bonds_accepted": 0}, {"atoms": "Si2–F9", "group": "F", "length_ang": 1.676, "bond_order": 0.54, "charge": -0.64, "hydrogen_bonds_accepted": 0}, {"atoms": "Si2–O10", "group": "OH₂", "length_ang": 1.849, "bond_order": 0.43, "charge": -0.71, "hydrogen_bonds_accepted": 0}], "imaginary_modes_counted_as_real_per_cm": ["27i"]}], "barrier": {"at_25_C_kJ_per_mol": {"ωB97M-V": 39.3, "PBE0-D3(BJ)": 38.3, "r²SCAN-D4": 32.9, "LC-ωPBE-D3(BJ)": 39.7, "ωB97M-V in C-PCM": 42.7}, "range_over_the_methods_kJ_per_mol": 9.8, "that_range_as_percent_of_ωB97M-V's_barrier": 25, "by_ωB97M-V_it_runs": "from the separate reactants to held point 1", "its_parts_by_ωB97M-V_kJ_per_mol": {"energy_in_a_vacuum": 0.4, "the_continuum": -21.2, "zero_point_energy": 7.1, "thermal_enthalpy": 1.0, "minus_T_times_entropy": 52.1}, "the_same_rise_by_the_structures'_B3LYP-D4_kJ_per_mol": 35.4}, "rates": [{"celsius": 25, "barrier_by_ωB97M-V_kJ_per_mol": 39.3, "log10_of_the_rate_per_second_with_1_mol_per_L_of_etchant_with_its_parts_together": {"ωB97M-V": 5.9, "PBE0-D3(BJ)": 6.1, "r²SCAN-D4": 7.0, "LC-ωPBE-D3(BJ)": 5.8, "ωB97M-V in C-PCM": 5.3}}, {"celsius": 80, "barrier_by_ωB97M-V_kJ_per_mol": 49.6, "log10_of_the_rate_per_second_with_1_mol_per_L_of_etchant_with_its_parts_together": {"ωB97M-V": 5.5, "PBE0-D3(BJ)": 5.7, "r²SCAN-D4": 6.5, "LC-ωPBE-D3(BJ)": 5.5, "ωB97M-V in C-PCM": 5.0}}], "another_path": {"mechanism": "associative: the centre takes a new group, and the bond breaks afterwards", "points": ["the reactants' complex", {"point": "held point 2", "what": "No lower saddle was found for this part, in which Si2–O10 forms. In its place this is the structure relaxed with Si2–O10 held apart, from which DFT falls to the bonded side when it's let go.", "force_left_on_that_bond_eV_per_ang": 0.03, "free_energy_at_25_C_kJ_per_mol": {"ωB97M-V": 41.6, "PBE0-D3(BJ)": 41.8, "r²SCAN-D4": 36.4, "LC-ωPBE-D3(BJ)": 43.0, "ωB97M-V in C-PCM": 45.0}, "energy_without_thermal_terms_by_ωB97M-V_kJ_per_mol": -22.5, "centre": "Si2", "centre's_charge": 2.0, "centre's_neighbours": [{"atoms": "Si2–N5", "group": "N(Si)(Si), which leaves", "length_ang": 1.672, "bond_order": 0.86, "charge": -1.34, "hydrogen_bonds_accepted": 0}, {"atoms": "Si2–N1", "group": "NH₃", "length_ang": 1.787, "bond_order": 0.62, "charge": -0.84, "hydrogen_bonds_accepted": 0, "angle_from_the_leaving_atom": 114}, {"atoms": "Si2–F3", "group": "F", "length_ang": 1.586, "bond_order": 0.68, "charge": -0.55, "hydrogen_bonds_accepted": 0, "angle_from_the_leaving_atom": 114}, {"atoms": "Si2–F4", "group": "F", "length_ang": 1.596, "bond_order": 0.66, "charge": -0.56, "hydrogen_bonds_accepted": 0, "angle_from_the_leaving_atom": 112}, {"atoms": "Si2–O10", "group": "OH₂", "length_ang": 3.369, "bond_order": 0, "charge": -0.82, "hydrogen_bonds_accepted": 0, "angle_from_the_leaving_atom": 77}]}, {"point": "intermediate 4", "what": "an adduct", "molecules": "Si₃H₁₁N₂OF₂⁺ + HF₂⁻ + 2 H₂O", "free_energy_at_25_C_kJ_per_mol": {"ωB97M-V": -4.5, "PBE0-D3(BJ)": -5.7, "r²SCAN-D4": -15.0, "LC-ωPBE-D3(BJ)": -9.9, "ωB97M-V in C-PCM": 0.6}, "energy_without_thermal_terms_by_ωB97M-V_kJ_per_mol": -66.2, "centre": "Si2", "centre's_charge": 1.93, "centre's_neighbours": [{"atoms": "Si2–N5", "group": "N(Si)(Si), which leaves", "length_ang": 1.725, "bond_order": 0.78, "charge": -1.32, "hydrogen_bonds_accepted": 0}, {"atoms": "Si2–N1", "group": "NH₃", "length_ang": 1.854, "bond_order": 0.54, "charge": -0.8, "hydrogen_bonds_accepted": 0, "angle_from_the_leaving_atom": 120}, {"atoms": "Si2–F3", "group": "F", "length_ang": 1.691, "bond_order": 0.5, "charge": -0.62, "hydrogen_bonds_accepted": 0, "angle_from_the_leaving_atom": 94}, {"atoms": "Si2–F4", "group": "F", "length_ang": 1.69, "bond_order": 0.5, "charge": -0.62, "hydrogen_bonds_accepted": 0, "angle_from_the_leaving_atom": 94}, {"atoms": "Si2–O10", "group": "OH₂", "length_ang": 1.71, "bond_order": 0.61, "charge": -0.73, "hydrogen_bonds_accepted": 0, "angle_from_the_leaving_atom": 124}], "imaginary_modes_counted_as_real_per_cm": ["6i"]}, {"point": "saddle 4", "what": "Between the two ends of its descents, H23 moves from O10 to O12.", "unstable_mode_per_cm": "272i", "that_mode_mostly_changes": ["O12–H23", "O10–H23"], "free_energy_at_25_C_kJ_per_mol": {"ωB97M-V": -5.8, "PBE0-D3(BJ)": -7.7, "r²SCAN-D4": -17.4, "LC-ωPBE-D3(BJ)": -11.6, "ωB97M-V in C-PCM": -0.8}, "energy_without_thermal_terms_by_ωB97M-V_kJ_per_mol": -66.2, "note": "By ωB97M-V, with the thermal terms, it lies under a neighbouring minimum, and so is no barrier from that side.", "centre": "Si2", "centre's_charge": 1.92, "centre's_neighbours": [{"atoms": "Si2–N5", "group": "N(Si)(Si), which leaves", "length_ang": 1.727, "bond_order": 0.78, "charge": -1.32, "hydrogen_bonds_accepted": 0}, {"atoms": "Si2–N1", "group": "NH₃", "length_ang": 1.857, "bond_order": 0.53, "charge": -0.8, "hydrogen_bonds_accepted": 0, "angle_from_the_leaving_atom": 119}, {"atoms": "Si2–F3", "group": "F", "length_ang": 1.694, "bond_order": 0.5, "charge": -0.62, "hydrogen_bonds_accepted": 0, "angle_from_the_leaving_atom": 94}, {"atoms": "Si2–F4", "group": "F", "length_ang": 1.692, "bond_order": 0.5, "charge": -0.62, "hydrogen_bonds_accepted": 0, "angle_from_the_leaving_atom": 94}, {"atoms": "Si2–O10", "group": "OH₂", "length_ang": 1.701, "bond_order": 0.63, "charge": -0.75, "hydrogen_bonds_accepted": 0, "angle_from_the_leaving_atom": 124}], "other_changing_bonds": [{"atoms": "O10–H23", "length_ang": 1.14, "bond_order": 0.48}, {"atoms": "O12–H23", "length_ang": 1.28, "bond_order": 0.35}]}, {"point": "intermediate 5", "what": "an adduct", "molecules": "Si₃H₁₀N₂OF₂ + 2 HF + 2 H₂O", "free_energy_at_25_C_kJ_per_mol": {"ωB97M-V": -10.7, "PBE0-D3(BJ)": -8.4, "r²SCAN-D4": -15.3, "LC-ωPBE-D3(BJ)": -10.5, "ωB97M-V in C-PCM": -6.9}, "energy_without_thermal_terms_by_ωB97M-V_kJ_per_mol": -86.0, "centre": "Si2", "centre's_charge": 1.91, "centre's_neighbours": [{"atoms": "Si2–N5", "group": "N(Si)(Si), which leaves", "length_ang": 1.727, "bond_order": 0.77, "charge": -1.32, "hydrogen_bonds_accepted": 0}, {"atoms": "Si2–N1", "group": "NH₃", "length_ang": 1.862, "bond_order": 0.53, "charge": -0.79, "hydrogen_bonds_accepted": 0, "angle_from_the_leaving_atom": 118}, {"atoms": "Si2–F3", "group": "F", "length_ang": 1.711, "bond_order": 0.47, "charge": -0.6, "hydrogen_bonds_accepted": 1, "angle_from_the_leaving_atom": 93}, {"atoms": "Si2–F4", "group": "F", "length_ang": 1.7, "bond_order": 0.5, "charge": -0.62, "hydrogen_bonds_accepted": 0, "angle_from_the_leaving_atom": 94}, {"atoms": "Si2–O10", "group": "OH", "length_ang": 1.685, "bond_order": 0.68, "charge": -0.81, "hydrogen_bonds_accepted": 1, "angle_from_the_leaving_atom": 126}]}, {"point": "saddle 5", "what": "Between the two ends of its descents, Si2–F8 forms, H24 moves from F9 to O10, H26 moves from O11 to F9, H27 moves from F8 to O12 and H28 moves from O12 to O11.", "unstable_mode_per_cm": "142i", "that_mode_mostly_changes": ["Si2–F8", "O12–H27", "F8–H27"], "free_energy_at_25_C_kJ_per_mol": {"ωB97M-V": 0.3, "PBE0-D3(BJ)": 8.4, "r²SCAN-D4": -6.7, "LC-ωPBE-D3(BJ)": 2.1, "ωB97M-V in C-PCM": 4.5}, "energy_without_thermal_terms_by_ωB97M-V_kJ_per_mol": -68.4, "centre": "Si2", "centre's_charge": 1.89, "centre's_neighbours": [{"atoms": "Si2–N5", "group": "N(Si)(Si), which leaves", "length_ang": 1.762, "bond_order": 0.66, "charge": -1.34, "hydrogen_bonds_accepted": 0}, {"atoms": "Si2–N1", "group": "NH₃", "length_ang": 1.922, "bond_order": 0.48, "charge": -0.75, "hydrogen_bonds_accepted": 0, "angle_from_the_leaving_atom": 97}, {"atoms": "Si2–F3", "group": "F", "length_ang": 1.672, "bond_order": 0.53, "charge": -0.61, "hydrogen_bonds_accepted": 0, "angle_from_the_leaving_atom": 99}, {"atoms": "Si2–F4", "group": "F", "length_ang": 1.667, "bond_order": 0.53, "charge": -0.61, "hydrogen_bonds_accepted": 0, "angle_from_the_leaving_atom": 99}, {"atoms": "Si2–F8", "group": "FH", "length_ang": 2.302, "bond_order": 0.17, "charge": -0.56, "hydrogen_bonds_accepted": 0, "angle_from_the_leaving_atom": 173}, {"atoms": "Si2–O10", "group": "OH", "length_ang": 1.727, "bond_order": 0.6, "charge": -0.8, "hydrogen_bonds_accepted": 1, "angle_from_the_leaving_atom": 104}], "other_changing_bonds": [{"atoms": "F8–H27", "length_ang": 1.1, "bond_order": 0.45}, {"atoms": "F9–H24", "length_ang": 1.036, "bond_order": 0.52}, {"atoms": "O10–H24", "length_ang": 1.351, "bond_order": 0.29}, {"atoms": "O12–H27", "length_ang": 1.255, "bond_order": 0.38}], "other_imaginary_modes_counted_as_real_per_cm": ["19i"]}, {"point": "intermediate 6", "what": "an adduct", "molecules": "Si₃H₁₁N₂OF₃ + HF + 2 H₂O", "free_energy_at_25_C_kJ_per_mol": {"ωB97M-V": -42.7, "PBE0-D3(BJ)": -29.7, "r²SCAN-D4": -43.7, "LC-ωPBE-D3(BJ)": -39.5, "ωB97M-V in C-PCM": -33.8}, "energy_without_thermal_terms_by_ωB97M-V_kJ_per_mol": -123.9, "centre": "Si2", "centre's_charge": 1.89, "centre's_neighbours": [{"atoms": "Si2–N5", "group": "N(Si)(Si), which leaves", "length_ang": 1.804, "bond_order": 0.62, "charge": -1.33, "hydrogen_bonds_accepted": 0}, {"atoms": "Si2–N1", "group": "NH₃", "length_ang": 1.938, "bond_order": 0.46, "charge": -0.75, "hydrogen_bonds_accepted": 0, "angle_from_the_leaving_atom": 93}, {"atoms": "Si2–F3", "group": "F", "length_ang": 1.691, "bond_order": 0.5, "charge": -0.62, "hydrogen_bonds_accepted": 0, "angle_from_the_leaving_atom": 92}, {"atoms": "Si2–F4", "group": "F", "length_ang": 1.696, "bond_order": 0.5, "charge": -0.62, "hydrogen_bonds_accepted": 0, "angle_from_the_leaving_atom": 92}, {"atoms": "Si2–F8", "group": "F", "length_ang": 1.727, "bond_order": 0.48, "charge": -0.6, "hydrogen_bonds_accepted": 1, "angle_from_the_leaving_atom": 179}, {"atoms": "Si2–O10", "group": "OH₂", "length_ang": 1.872, "bond_order": 0.43, "charge": -0.69, "hydrogen_bonds_accepted": 0, "angle_from_the_leaving_atom": 93}]}, {"point": "saddle 6", "what": "Between the two ends of its descents, Si2–O10 breaks.", "unstable_mode_per_cm": "68i", "that_mode_mostly_changes": ["Si2–O10"], "free_energy_at_25_C_kJ_per_mol": {"ωB97M-V": -16.9, "PBE0-D3(BJ)": -6.7, "r²SCAN-D4": -17.4, "LC-ωPBE-D3(BJ)": -10.4, "ωB97M-V in C-PCM": -11.1}, "energy_without_thermal_terms_by_ωB97M-V_kJ_per_mol": -91.7, "centre": "Si2", "centre's_charge": 1.94, "centre's_neighbours": [{"atoms": "Si2–N5", "group": "N(Si)(Si), which leaves", "length_ang": 1.751, "bond_order": 0.74, "charge": -1.31, "hydrogen_bonds_accepted": 0}, {"atoms": "Si2–N1", "group": "NH₃", "length_ang": 1.903, "bond_order": 0.51, "charge": -0.76, "hydrogen_bonds_accepted": 0, "angle_from_the_leaving_atom": 153}, {"atoms": "Si2–F3", "group": "F", "length_ang": 1.631, "bond_order": 0.59, "charge": -0.6, "hydrogen_bonds_accepted": 0, "angle_from_the_leaving_atom": 109}, {"atoms": "Si2–F4", "group": "F", "length_ang": 1.681, "bond_order": 0.52, "charge": -0.61, "hydrogen_bonds_accepted": 0, "angle_from_the_leaving_atom": 92}, {"atoms": "Si2–F8", "group": "F", "length_ang": 1.682, "bond_order": 0.52, "charge": -0.61, "hydrogen_bonds_accepted": 0, "angle_from_the_leaving_atom": 92}, {"atoms": "Si2–O10", "group": "OH₂", "length_ang": 2.908, "bond_order": 0.06, "charge": -0.74, "hydrogen_bonds_accepted": 1, "angle_from_the_leaving_atom": 82}]}, "intermediate 1", "saddle 1", "intermediate 2", "saddle 2", "intermediate 3", "saddle 3", "the products' complex"], "barrier_at_25_C_kJ_per_mol": {"ωB97M-V": 41.6, "PBE0-D3(BJ)": 41.8, "r²SCAN-D4": 36.4, "LC-ωPBE-D3(BJ)": 43.0, "ωB97M-V in C-PCM": 45.0}}, "net_reaction": {"about": "That bond's reaction with the neutral reagent, between separate molecules in the continuum with no explicit water, each at 1 mol/L but for water, which is pure. Against eight measured equilibria, ωB97M-V's net reactions are 28 kJ/mol (109%) too favourable for the four in which HF replaces a borate's OH, and 6 (47%) off on average for the rest. Against the NBS tables (Wagman et al., J. Phys. Chem. Ref. Data 11, Suppl. 2, 1982), ωB97M-V in SMD hydrates a lone HF 14 kJ/mol (43%) too weakly, and a water 4 kJ/mol (16%) too strongly, which by itself makes the side with HF too high.", "smiles": "F + N[Si](F)(F)N([SiH3])[SiH3] >> N[Si](F)(F)F + [SiH3]N[SiH3]", "free_energy_at_25_C_kJ_per_mol": {"ωB97M-V": -66.1, "PBE0-D3(BJ)": -62.6, "r²SCAN-D4": -72.3, "LC-ωPBE-D3(BJ)": -59.6, "CCSD(T)": -68.0, "ωB97M-V in C-PCM": -67.3}, "energy_without_thermal_terms_by_ωB97M-V_kJ_per_mol": -51.6}, "other_saddles_or_held_points": {"about": "These are the structures' own B3LYP-D4 energies, with no thermal terms, above the reactants' complex. None is on the paths above.", "list": [{"between": ["an adduct", "an adduct"], "is_a_saddle": true, "energy_kJ_per_mol": -75.4, "changing_bonds_ang": ["F–H 1.37", "O–H 1.28", "O–H 1.15", "O–H 1.06"]}, {"between": ["the products' complex", "an adduct"], "is_a_saddle": true, "energy_kJ_per_mol": -67.8, "changing_bonds_ang": ["Si–N 2.63"]}, {"between": ["intermediate 6", "an adduct"], "is_a_saddle": true, "energy_kJ_per_mol": -35.6, "changing_bonds_ang": ["F–H 1.58", "F–H 1.11", "O–H 1.24", "O–H 1.30", "O–H 1.13"]}, {"between": ["intermediate 6", "an adduct"], "is_a_saddle": true, "energy_kJ_per_mol": -34.9, "changing_bonds_ang": ["N–H 1.47", "F–H 1.06", "O–H 1.31", "O–H 1.49", "O–H 1.04", "O–H 1.12"]}, {"between": ["intermediate 5", "an adduct"], "is_a_saddle": true, "energy_kJ_per_mol": -22.7, "changing_bonds_ang": ["Si–F 2.21", "F–H 1.12", "O–H 1.23"]}, {"between": ["the reactants' complex", "an adduct"], "is_a_saddle": true, "energy_kJ_per_mol": 4.9, "changing_bonds_ang": ["Si–F 2.39"]}, {"between": ["intermediate 1", "an adduct"], "is_a_saddle": true, "energy_kJ_per_mol": 7.8, "changing_bonds_ang": ["N–H 2.57"]}]}, "starts_in_the_search": 9144, "doubts": ["Some of these results are doubtful; see the notes after them."], "series": ["Si–N(SiH₃)₂, with NH₂ or F on the centre, in which what changes is the number of F groups on the centre", "Si(NH₂)F₂–N(SiH₃)₂ with each etchant"], "structures_ang": {"the separate cluster": ["N 1.735 1.471 -0.707", "Si 0.326 1.342 0.193", "F 0.452 1.795 1.737", "F -0.692 2.445 -0.391", "N -0.315 -0.230 0.157", "Si -1.493 -0.810 1.329", "Si 0.149 -1.332 -1.137", "H 2.007 2.350 -1.144", "H 2.539 0.867 -0.544", "H -1.907 0.328 2.180", "H -2.674 -1.357 0.619", "H -0.908 -1.881 2.170", "H 1.595 -1.646 -1.083", "H -0.629 -2.575 -0.913", "H -0.184 -0.768 -2.466"], "the reactants' complex": ["N 0.803 0.150 -0.059", "Si 0.660 -0.106 1.679", "F 1.308 1.190 2.336", "F 1.621 -1.332 2.013", "N -0.904 -0.424 2.189", "Si -2.130 0.854 2.252", "Si -1.421 -2.056 2.651", "F -0.110 0.374 -3.515", "F 2.122 0.918 -3.678", "O -0.945 1.807 -1.415", "O -0.010 -1.762 -1.901", "O 3.214 0.894 -1.203", "H 0.159 0.905 -0.430", "H 0.521 -0.696 -0.627", "H -1.467 2.104 1.818", "H -2.638 0.985 3.636", "H -3.246 0.517 1.341", "H -0.798 -2.456 3.932", "H -2.892 -1.979 2.798", "H -1.049 -3.016 1.588", "H 1.773 0.413 -0.392", "H 3.891 0.200 -1.167", "H -0.702 1.373 -2.269", "H -0.899 -2.109 -1.728", "H -0.706 2.740 -1.522", "H -0.134 -1.051 -2.576", "H 1.084 0.666 -3.613", "H 2.897 0.897 -2.136"], "held point 1": ["N -1.642 -0.317 0.262", "Si -0.935 1.319 0.182", "F -0.808 1.682 -1.358", "F -2.112 2.240 0.747", "N 0.481 1.509 1.050", "Si 0.427 1.425 2.822", "Si 2.075 1.860 0.359", "F 2.024 -2.207 -0.083", "F 1.290 -0.494 -1.400", "O -0.086 -1.010 -3.581", "O 0.020 -2.015 1.634", "O -2.393 -1.257 -2.191", "H -2.520 -0.324 0.800", "H -1.895 -0.715 -0.698", "H 1.591 0.637 3.283", "H -0.848 0.769 3.190", "H 0.485 2.786 3.401", "H 2.638 2.950 1.197", "H 2.972 0.694 0.476", "H 1.932 2.324 -1.033", "H 0.803 -2.172 1.051", "H 1.675 -1.367 -0.741", "H -0.060 -0.223 -4.146", "H 0.480 -0.789 -2.798", "H -0.367 -2.891 1.786", "H -1.001 -1.017 0.744", "H -1.589 -1.200 -2.773", "H -2.638 -2.195 -2.181"], "intermediate 1": ["N 0.772 -1.159 1.121", "Si 0.722 -0.309 -0.528", "F -0.922 0.031 -0.201", "F 2.385 -0.581 -0.628", "N 0.357 -1.190 -1.961", "Si -1.317 -1.438 -2.430", "Si 1.675 -1.833 -2.930", "F 1.396 0.697 3.064", "F 1.011 1.309 -0.524", "O -0.267 3.491 0.743", "O -0.540 2.047 2.992", "O -2.391 0.293 2.143", "H 1.471 -1.910 1.148", "H 1.037 -0.489 1.883", "H -2.085 -2.155 -1.384", "H -1.316 -2.281 -3.649", "H -2.007 -0.167 -2.757", "H 1.077 -2.453 -4.136", "H 2.441 -2.879 -2.211", "H 2.604 -0.770 -3.380", "H -1.286 1.432 2.744", "H 0.509 1.333 3.044", "H 0.343 4.244 0.795", "H 0.193 2.829 0.194", "H -0.131 -1.563 1.396", "H -0.440 2.653 2.205", "H -2.017 0.157 1.251", "H -3.276 0.660 1.994"], "saddle 1": ["N 1.039 -1.889 0.969", "Si 0.547 -0.443 -0.162", "F -0.990 -0.636 0.499", "F 2.173 -0.095 -0.235", "N 0.301 -1.197 -1.701", "Si -1.316 -1.654 -2.177", "Si 1.674 -1.461 -2.747", "F 0.979 0.481 2.330", "F 0.215 1.177 -0.338", "O 0.144 3.777 0.711", "O -0.554 2.230 2.831", "O -2.766 1.023 1.858", "H 1.913 -2.338 0.675", "H 1.181 -1.551 1.928", "H -1.854 -2.751 -1.333", "H -1.273 -2.125 -3.581", "H -2.253 -0.507 -2.097", "H 1.215 -2.211 -3.940", "H 2.723 -2.261 -2.066", "H 2.285 -0.187 -3.203", "H -1.434 1.870 2.535", "H 0.298 1.258 2.574", "H 1.007 4.214 0.775", "H 0.309 2.963 0.198", "H 0.316 -2.615 1.010", "H -0.325 2.922 2.157", "H -2.259 0.431 1.269", "H -3.295 1.577 1.264"], "intermediate 2": ["N 0.915 -2.072 0.930", "Si 0.688 -0.330 0.072", "F -0.986 -0.422 0.469", "F 2.365 -0.280 -0.159", "N 0.397 -1.112 -1.537", "Si -1.214 -1.524 -1.999", "Si 1.742 -1.354 -2.593", "F 0.950 0.329 1.681", "F 0.501 1.269 -0.502", "O -0.112 3.663 0.574", "O -0.486 2.223 2.638", "O -2.640 0.974 2.098", "H 1.610 -2.642 0.439", "H 1.224 -1.996 1.903", "H -1.841 -2.535 -1.103", "H -1.188 -2.125 -3.359", "H -2.138 -0.360 -2.069", "H 1.257 -1.954 -3.865", "H 2.758 -2.294 -2.044", "H 2.450 -0.099 -2.960", "H -1.424 1.818 2.490", "H 0.132 1.477 2.368", "H 0.648 4.264 0.615", "H 0.190 2.885 0.052", "H 0.045 -2.610 0.936", "H -0.355 2.920 1.886", "H -2.190 0.405 1.436", "H -3.299 1.484 1.601"], "saddle 2": ["N 0.574 -2.299 -1.649", "Si -0.460 -1.563 -0.152", "F 0.330 -2.690 0.835", "F -1.637 -2.706 -0.582", "N 0.890 -0.267 0.229", "Si 1.189 0.950 -1.021", "Si 2.291 -0.873 1.123", "F -1.160 -0.441 -1.249", "F -1.431 -1.024 1.118", "O -0.160 1.120 2.123", "O -1.664 2.946 1.212", "O -2.987 1.504 -0.640", "H 0.304 -1.890 -2.549", "H 0.388 -3.304 -1.720", "H 0.133 1.984 -1.020", "H 2.479 1.617 -0.713", "H 1.307 0.353 -2.371", "H 1.906 -1.309 2.482", "H 2.987 -1.965 0.401", "H 3.253 0.248 1.271", "H -1.154 3.647 0.776", "H -2.168 2.488 0.484", "H -0.784 0.489 2.527", "H 0.279 0.536 1.264", "H 1.590 -2.204 -1.575", "H -0.750 1.895 1.753", "H -3.186 1.966 -1.469", "H -2.359 0.793 -0.888"], "intermediate 3": ["N 0.588 -3.199 0.804", "Si 0.172 -1.521 -0.026", "F -1.381 -2.098 -0.351", "F 0.725 -2.132 -1.498", "N -0.263 0.168 -0.886", "Si 0.686 0.500 -2.398", "Si -2.045 0.449 -1.097", "F 1.728 -0.960 0.338", "F -0.373 -0.918 1.467", "O 0.179 2.544 0.734", "O -1.074 1.358 2.842", "O 2.810 1.615 0.713", "H 0.246 -3.992 0.252", "H 1.597 -3.334 0.922", "H 0.535 1.953 -2.643", "H 2.104 0.168 -2.203", "H 0.063 -0.254 -3.503", "H -2.550 -0.441 -2.157", "H -2.728 0.274 0.194", "H -2.167 1.856 -1.544", "H 0.017 0.931 -0.230", "H -0.914 0.493 2.415", "H -0.334 2.283 1.538", "H -0.250 3.337 0.379", "H 0.168 -3.285 1.735", "H -2.039 1.452 2.863", "H 2.559 0.681 0.601", "H 1.943 2.072 0.737"], "saddle 3": ["N 0.800 -2.091 0.113", "Si -1.022 -1.971 0.643", "F -1.275 -3.546 0.364", "F -1.269 -1.135 -0.753", "N -0.519 1.171 1.171", "Si -1.488 1.924 -0.051", "Si -0.705 1.291 2.888", "F -2.560 -1.619 1.128", "F -0.466 -1.764 2.164", "O 0.239 -0.847 -3.159", "O 2.087 1.066 -2.490", "O 2.161 0.421 0.148", "H 1.320 -2.744 0.709", "H 0.902 -2.427 -0.850", "H -1.604 3.397 0.153", "H -2.871 1.386 -0.027", "H -0.869 1.691 -1.375", "H -0.781 2.709 3.345", "H -1.961 0.638 3.333", "H 0.463 0.659 3.544", "H 1.687 1.940 -2.616", "H 1.396 0.424 -2.787", "H -0.371 -0.919 -2.402", "H -0.328 -0.641 -3.918", "H 1.310 -1.181 0.160", "H 0.450 0.986 0.874", "H 3.064 0.477 0.492", "H 2.209 0.704 -0.802"], "the products' complex": ["N 2.905 0.821 0.493", "Si 1.046 1.219 0.856", "F 1.278 0.652 2.420", "F -0.592 1.540 1.155", "N -0.758 -0.903 -1.939", "Si -2.324 -0.181 -1.614", "Si 0.334 -0.389 -3.214", "F 0.870 1.595 -0.773", "F 1.503 2.780 1.260", "O 0.645 -0.525 0.392", "O -0.619 -2.016 2.097", "O -2.207 0.077 2.808", "H 3.490 0.941 1.325", "H 3.045 -0.141 0.169", "H -2.752 -0.572 -0.252", "H -3.358 -0.631 -2.583", "H -2.174 1.286 -1.715", "H 0.156 -1.235 -4.422", "H 1.740 -0.516 -2.765", "H 0.017 1.016 -3.552", "H 3.289 1.435 -0.232", "H -2.124 0.390 3.722", "H 0.202 -1.119 1.089", "H -0.070 -2.316 2.837", "H 0.142 -0.643 -0.473", "H -1.236 -1.340 2.480", "H -0.782 -1.925 -1.843", "H -1.666 0.698 2.276"], "held point 2": ["N 0.230 1.053 -1.240", "Si 1.802 0.465 -0.626", "F 2.212 1.432 0.562", "F 2.798 0.797 -1.828", "N 1.815 -1.158 -0.223", "Si 2.065 -1.806 1.408", "Si 1.579 -2.371 -1.496", "F -1.776 2.661 1.545", "F -0.484 3.411 -0.182", "O -0.403 0.277 1.914", "O -3.679 1.196 0.309", "O -1.800 -0.619 -0.416", "H -0.025 2.007 -0.856", "H -0.569 0.404 -0.981", "H 0.797 -2.335 1.952", "H 3.021 -2.931 1.264", "H 2.631 -0.755 2.275", "H 2.875 -2.970 -1.887", "H 0.966 -1.673 -2.649", "H 0.679 -3.418 -0.965", "H 0.218 1.140 -2.266", "H -3.054 1.768 0.814", "H -0.890 -0.283 1.283", "H -0.859 1.141 1.850", "H -4.325 0.889 0.962", "H -1.125 3.072 0.676", "H -2.590 -0.053 -0.215", "H -2.109 -1.342 -0.983"], "intermediate 4": ["N -1.150 1.723 -0.672", "Si -0.498 0.062 -0.172", "F -1.474 0.150 1.206", "F 0.569 0.188 -1.476", "N -1.256 -1.369 -0.769", "Si -0.753 -2.027 -2.316", "Si -2.503 -2.146 0.190", "F 2.934 3.005 -0.354", "F 0.744 3.559 -0.009", "O 0.865 0.048 0.860", "O 0.730 -0.023 3.417", "O 3.188 0.508 0.223", "H -1.290 1.795 -1.687", "H -2.036 1.970 -0.218", "H 0.660 -2.477 -2.307", "H -1.602 -3.209 -2.596", "H -0.946 -1.058 -3.421", "H -3.704 -1.293 0.353", "H -2.007 -2.548 1.528", "H -2.914 -3.377 -0.526", "H -0.454 2.472 -0.424", "H 3.468 0.013 -0.564", "H 1.891 0.210 0.541", "H 0.164 -0.745 3.737", "H 0.782 0.010 1.881", "H 1.605 -0.203 3.799", "H 1.823 3.288 -0.182", "H 3.167 1.473 -0.044"], "saddle 4": ["N -1.153 1.720 -0.649", "Si -0.482 0.058 -0.164", "F -1.450 0.138 1.225", "F 0.557 0.195 -1.492", "N -1.248 -1.371 -0.759", "Si -0.715 -2.058 -2.282", "Si -2.531 -2.114 0.178", "F 2.931 3.011 -0.370", "F 0.746 3.582 -0.004", "O 0.892 0.045 0.838", "O 0.767 -0.057 3.420", "O 3.168 0.544 0.191", "H -1.311 1.791 -1.661", "H -2.032 1.959 -0.179", "H 0.709 -2.469 -2.247", "H -1.528 -3.273 -2.534", "H -0.925 -1.132 -3.421", "H -3.702 -1.219 0.338", "H -2.069 -2.552 1.518", "H -2.981 -3.320 -0.558", "H -0.460 2.473 -0.412", "H 3.438 0.049 -0.600", "H 1.963 0.244 0.501", "H 0.070 -0.654 3.737", "H 0.810 -0.003 1.850", "H 1.590 -0.415 3.791", "H 1.804 3.309 -0.184", "H 3.144 1.518 -0.071"], "intermediate 5": ["N -1.170 0.342 1.260", "Si 0.493 0.574 0.454", "F -0.097 -0.374 -0.842", "F 0.987 1.375 1.869", "N 0.713 1.964 -0.548", "Si 1.443 3.406 0.134", "Si 0.188 1.920 -2.221", "F -1.177 -2.167 2.525", "F 1.694 -2.934 -0.095", "O 1.636 -0.633 0.727", "O -2.181 -2.157 -1.229", "O -0.884 -3.596 0.635", "H -1.380 1.079 1.942", "H -1.210 -0.562 1.778", "H 0.585 4.049 1.158", "H 1.631 4.377 -0.972", "H 2.776 3.131 0.720", "H -1.255 1.598 -2.340", "H 0.968 0.961 -3.040", "H 0.394 3.274 -2.789", "H -1.942 0.316 0.584", "H 0.052 -3.501 0.356", "H 2.218 -0.503 1.492", "H 1.680 -1.985 0.218", "H -2.209 -2.526 -2.125", "H -1.502 -1.456 -1.261", "H -1.044 -2.812 1.707", "H -1.408 -3.162 -0.094"], "saddle 5": ["N -1.480 1.514 0.943", "Si 0.132 0.555 0.526", "F 0.763 1.182 1.941", "F -0.783 -0.347 -0.536", "N 0.791 1.731 -0.609", "Si 1.809 3.003 -0.009", "Si 0.458 1.536 -2.302", "F -0.920 -0.809 2.053", "F 1.517 -2.567 -0.949", "O 1.300 -0.718 0.544", "O -0.974 -3.644 -0.931", "O -2.063 -2.710 1.264", "H -1.283 2.445 1.325", "H -2.047 1.019 1.638", "H 1.096 3.874 0.962", "H 2.238 3.851 -1.148", "H 3.031 2.488 0.661", "H -0.990 1.664 -2.608", "H 0.915 0.221 -2.821", "H 1.175 2.595 -3.055", "H -2.067 1.647 0.114", "H -2.042 -3.409 1.939", "H 2.021 -0.630 1.184", "H 1.429 -1.759 -0.307", "H -0.910 -4.612 -0.949", "H -0.047 -3.320 -0.981", "H -1.436 -1.704 1.676", "H -1.634 -3.098 0.435"], "intermediate 6": ["N -2.487 0.774 -0.013", "Si -0.812 -0.170 -0.253", "F -1.017 -0.101 -1.930", "F -0.674 -0.338 1.429", "N 0.163 1.347 -0.250", "Si 0.861 1.891 1.236", "Si 0.367 2.223 -1.728", "F -1.721 -1.638 -0.257", "F 1.014 -3.341 1.184", "O 0.690 -1.261 -0.494", "O 3.090 -0.350 -1.014", "O -1.357 -3.609 1.486", "H -2.515 1.270 0.883", "H -3.299 0.149 -0.032", "H -0.148 2.264 2.264", "H 1.666 3.113 0.968", "H 1.784 0.900 1.848", "H -0.926 2.639 -2.336", "H 1.136 1.483 -2.764", "H 1.126 3.470 -1.446", "H -2.639 1.477 -0.742", "H -1.649 -3.391 2.387", "H 1.585 -0.833 -0.669", "H 0.835 -2.010 0.134", "H 3.111 0.166 -1.836", "H 3.466 0.241 -0.342", "H -1.663 -2.865 0.914", "H 0.014 -3.500 1.372"], "saddle 6": ["N 0.678 1.177 2.394", "Si -0.927 0.987 1.389", "F -1.822 2.073 2.213", "F -1.197 -0.340 2.383", "N -1.894 0.288 0.108", "Si -2.557 -1.316 0.276", "Si -2.235 1.247 -1.307", "F -0.200 2.064 0.320", "F 3.073 -0.607 -2.818", "O 1.065 -0.871 0.371", "O 3.714 -0.442 -0.108", "O 0.744 -0.958 -2.278", "H 1.091 2.111 2.312", "H 0.538 0.979 3.391", "H -3.590 -1.415 1.338", "H -3.208 -1.666 -1.012", "H -1.517 -2.341 0.534", "H -1.117 1.265 -2.289", "H -2.566 2.650 -0.960", "H -3.410 0.660 -1.998", "H 1.374 0.505 2.051", "H 2.076 -0.742 -2.629", "H 0.905 -1.739 0.772", "H 2.050 -0.781 0.308", "H 3.661 -0.513 -1.084", "H 4.336 -1.135 0.162", "H 0.195 -0.207 -2.560", "H 0.740 -0.933 -1.279"]}, "notes_on_the_results": {"doubts": ["The highest point of the climb is held point 1, and no saddle, so the barrier is only a rough one."]}, "run_times": ["search by a learned potential (OrbMol-v2) plus a model of solvation (28 atoms): 839 s on 32 vCPUs (Intel Xeon).", "convergence of saddles, with the descents to their ends, by B3LYP-D4 in C-PCM water, in PySCF, 18 runs (28 atoms): 153 to 1,993 s each on 8 vCPUs (AMD EPYC, Intel Xeon).", "relaxation of the lowest candidates by B3LYP-D4 in C-PCM water, in PySCF, 9 runs (28 atoms): 271 to 1,064 s each on 8 vCPUs (AMD EPYC, Intel Xeon).", "vibrations by B3LYP-D4 in C-PCM water, in PySCF, 16 runs (28 atoms): 485 to 1,488 s each on 32 vCPUs (AMD EPYC, Intel Xeon).", "def2-TZVPD single points in PySCF, in four functionals in SMD water, and in ωB97M-V also in C-PCM and a vacuum, 26 runs (2 to 28 atoms): 11 to 1,834 s each on 4 vCPUs (AMD EPYC, Intel Xeon).", "search by a learned potential (OrbMol-v2) plus a model of solvation, 2 runs (13 to 15 atoms): 159 to 185 s each on 16 vCPUs (AMD EPYC).", "relaxation of the lowest candidates by B3LYP-D4 in C-PCM water, in PySCF, 5 runs (2 to 15 atoms): 12 to 172 s each on 4 vCPUs (AMD EPYC).", "vibrations by B3LYP-D4 in C-PCM water, in PySCF (15 atoms): 190 s on 16 vCPUs (AMD EPYC).", "vibrations by B3LYP-D4 in C-PCM water, in PySCF, 4 runs (2 to 13 atoms): 7 to 175 s each on 4 vCPUs (AMD EPYC).", "search by a learned potential (OrbMol-v2) plus a model of solvation, 3 runs (2 to 10 atoms): 11 to 133 s each on 4 vCPUs (AMD EPYC)."]}